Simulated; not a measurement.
{"formula": "La2Br5", "space_group": "P2_1/m", "property": "magnetic ground state among collinear orders", "method": {"name": "r²SCAN+rVV10", "program": "dft", "known_error": "On insulators without a U in our tests, it told rightly whether a magnet has a net moment or is an antiferromagnet in 124 of 135, missed measured ordered moments by 0.4 μB on average, and gave an order to 9 of 22 that really have none. Its competing phases and elements may have used one too. Put on one zero, their energies agreed within 0.13 meV per atom in nine of ten, but about one magnetic run in fifty ended in another state."}, "notes": ["The moments are spins alone, and a site's is that within a sphere whose radius is about 0.4 of its atom's shortest bond.", "A label such as La1 counts that element's sites, in the structure's order."], "caution": "Some of these results are doubtful; see the notes after them.", "values": {"magnetic_order": "antiferromagnetic", "kind_of_order_is_decided_in_this_method": false, "net_moment_μB_per_formula_unit": 0.0, "site_moments_μB": {"La1": [0.16, -0.16], "La2": [0.2, -0.2]}, "list_of_orders": [{"order": "the ground state's order (spins opposed in none of the La2–La2 pairs at 4.95 Å, none of the La1–La1 pairs at 5.01 Å and all of the La1–La2 pairs at 5.91 Å)", "energy_meV_per_magnetic_atom": -0.6}, {"order": "spins opposed in none of the La2–La2 pairs at 4.95 Å, all of the La1–La1 pairs at 5.01 Å and all of the La1–La2 pairs at 5.91 Å", "energy_meV_per_magnetic_atom": -0.5}, {"order": "spins opposed in all of the La2–La2 pairs at 4.95 Å, none of the La1–La1 pairs at 5.01 Å and all of the La1–La2 pairs at 5.91 Å", "energy_meV_per_magnetic_atom": -0.4}, {"order": "parallel spins", "energy_meV_per_magnetic_atom": 0}]}, "structure": {"cell": {"a": 7.822, "b": 4.267, "c": 13.434, "beta": 91.58}, "sites": [["La", "2e", 0.0703, 0.25, 0.3373], ["La", "2e", 0.5731, 0.25, 0.8404], ["Br", "2e", 0.1518, 0.25, 0.5685], ["Br", "2e", 0.3073, 0.25, 0.0104], ["Br", "2e", 0.6526, 0.25, 0.6194], ["Br", "2e", 0.6747, 0.25, 0.2308], ["Br", "2e", 0.9573, 0.25, 0.825]], "relaxed_in": "r²SCAN+rVV10", "starting_structure": "a measured one from the Crystallography Open Database"}, "ground_state": {"method": "r²SCAN+rVV10", "program": "dft", "energy_above_hull_meV_per_atom": 0}, "notes_on_the_results": {"notes": ["By their coarse meshes of k-points, the list's energies can be several meV off.", "The magnetic order is undecided, since the lowest states are too close to rank with confidence. One of them has a net moment of 1.0 μB per formula unit, and the values are for another. Spins are parallel out to 5.01 Å, and opposed in all of the La1–La2 pairs at 5.91 Å and in none at 7.40 Å. The spins form (101) layers 1.2 to 5.5 Å apart, two up and two down.", "This is the lowest state found from 19 collinear starts. The list's distances and energies, per La, are from rougher runs with fewer k-points, on the structure relaxed from parallel spins. With the full k-points, and relaxed only where that promised a gain, this state lies 0.6 meV per La below parallel spins. Relaxing this order promised next to no gain, so its structure is the one to which the parallel start relaxed. The gap depends on the order: in r²SCAN+rVV10 and on the same k-points, another state, with a net moment of 1.0 μB per formula unit, has a gap that is 0.21 eV narrower. The list leaves out further states, from −0.3 up.", "Where a spin is spread over several atoms, as here, the gap in r²SCAN+rVV10 was typically about half of HSE06's in our tests."]}}